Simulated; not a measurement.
{"formula": "Sc2S3", "space_group": "C2/m", "property": "point defect", "of": {"defect": "interstitial H"}, "method": {"name": "HSE06 supercell at one k-point, with the atoms held where r²SCAN left them after a search in PBEsol, and corrected for its size", "program": "VASP 6.6.1, with our DFT code for the band gap and the permittivities, and pydefect 0.10.1 for the correction", "known_error": "Hydrogen's levels were 0.09 eV from measured ones on average in eight semiconductors."}, "notes": ["Charges from +1 to −1 were calculated, in a supercell of 50 atoms whose images lie 10.4 Å apart. There, at one mean-value k-point, away from Γ, VASP relaxed 13 defect structures with PBEsol, and then, with r²SCAN, the best at each charge that the defect held. A relaxation stops, often at its first step in the second functional, once it is predicted to gain under 4 meV more in the first or 8 meV in the second, and that gain is counted. One that runs out of steps may have up to 50 meV left. The size correction (after Kumagai and Oba) uses a static permittivity of 20 to 22 by axis.", "Only its likeliest places were calculated, so a lower one may have been missed. Only the nearest neighbours are listed, so longer bonds may be left out.", "A shallow level's depth isn't the hybrid's own, since the model takes its mass and permittivity from the study in r²SCAN.", "The remaining notes are on the crystal's structure and ground state.", "The gap in r²SCAN is typically 20 to 30% too narrow, by our tests."], "caution": "Some of these results are doubtful; see the notes after them.", "structure": {"cell": {"a": 6.404, "b": 11.076, "c": 6.37, "beta": 109.55}, "sites": [["Sc", "2a", 0, 0, 0], ["Sc", "2d", 0, 0.5, 0.5], ["Sc", "4g", 0, 0.3328, 0], ["S", "4i", 0.2622, 0, 0.7556], ["S", "8j", 0.2487, 0.338, 0.7595]], "relaxed_in": "r²SCAN", "starting_structure": "a calculated one from the Materials Project"}, "values": {"host_band_gap_eV": 1.92, "stable_charges": [1, 0], "transition_levels": [{"charges": "+1/0", "above_valence_band_eV": 1.9, "below_conduction_band_eV": 0.01, "kind": "shallow donor"}]}, "ground_state": {"method": "r²SCAN", "program": "our DFT code", "energy_above_hull_meV_per_atom": 0, "magnetic_order": "none"}, "notes_on_the_results": {"notes": ["VASP then ran HSE06 on three of the defect's structures and on the perfect cell, with the atoms held. Those are the states that were stable in r²SCAN or might become so, and the hybrid hasn't tested any other charge. The valence-band top is the perfect cell's highest level, moved by r²SCAN's step from its k-point to the true top, and the gap of 1.9 eV is HSE06's by our DFT code.", "As the Fermi level rises through the gap, the defect's charge goes from +1 to 0. (+1/0) is shallow: no deeper state of its electron was found, and a hydrogen-like model with a calculated band mass of 0.47 free-electron masses binds it by roughly 0.015 eV. No negative state was found to be stable in the gap (though the crossing (+1/−1) lies only 0.06 eV inside the conduction band).", "Counting from the valence-band top, the study from r²SCAN's energies, in the same gap, has (+1/−1) at 1.87 eV.", "At a charge of +1, it has 1 S at 1.38 Å.", "Another form of this crystal is 4 meV per atom lower, so this one may be unstable to a distortion that this supercell can't hold."]}, "run_times": {"this_property": ["Our DFT code, r²SCAN single point (10 atoms, 36 k-points): 8 s on 4 vCPUs (AMD EPYC).", "Our DFT code, HSE06 single point with band energies (10 atoms, 80 k-points, bands at 2 k-points): 86 s on 16 vCPUs (AMD EPYC).", "Our DFT code, r²SCAN single point with band energies (10 atoms, 100 k-points, bands at 4 k-points): 8 s on 4 vCPUs (AMD EPYC).", "Our DFT code, r²SCAN DFPT Γ-point phonons, permittivity and Born charges with their ground state (10 atoms, 80 k-points, further k-points of its own for the field's response): 44 s on 16 vCPUs (AMD EPYC).", "pydefect, finite-size charge corrections, 15 runs: 2 to 3 s each on 4 vCPUs (AMD EPYC), summing to 41 s.", "Its runs, timed or not, include those on the perfect crystal, and the semilocal search for the defect's structures."]}}